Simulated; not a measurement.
{"formula": "ScInCrF6", "space_group": "C2", "property": "electronic permittivity and Born charges", "method": {"name": "HSE06 perturbation theory, with the ions held, on the structure from r²SCAN+U (U = 1 eV on Cr), in its magnetic order", "program": "dft", "known_error": "In our tests of HSE06 on 15 magnetic insulators, beside four in which it gave no value or didn't finish, the electronic permittivity was typically 6% from the measured one, and no crystal's mean error was much over 10%, except in two compounds of Eu, whose values were 20 and 51% too high."}, "notes": ["The indices and the reflectance, at normal incidence, hold well below the gap and above the vibrations, and the polarisability is by Clausius and Mossotti's relation. A single permittivity is a mean over directions, and the single index and the reflectance follow from the mean electronic permittivity. The principal indices are listed lowest first, and the birefringence is their spread.", "Tensors have x along a and y in the plane of a and b, and a Born tensor is that of the atom at its site's listed position, with a row for each direction of the field. An element's sites are numbered in the structure's order.", "The structure's stability wasn't tested in HSE06.", "The remaining notes are on the crystal's structure and ground state.", "In our tests on five chlorides and bromides, the gap in r²SCAN with a U was up to 1.5 eV too narrow. We have tested no fluoride, whose gap may be several eV too narrow.", "r²SCAN+U can choose the wrong magnetic order, or give one to a crystal that really has none."], "caution": "The crystal's structure or ground state is in some doubt; see the notes after the results.", "values": {"electronic_permittivity": 2.43, "refractive_index": 1.56, "principal_refractive_indices": [1.553, 1.56, 1.566], "birefringence": 0.014, "reflectance_below_the_gap": 0.048, "electronic_polarisability_Å3_per_formula_unit": 12.3, "electronic_permittivity_tensor": [[2.43, 0, 0], [0, 2.45, 0], [0, 0, 2.41]], "born_charges_e": [{"site": "Sc", "mean": 3.59, "tensor": [[3.74, 0, 0.02], [0, 3.8, 0], [0.19, 0, 3.23]]}, {"site": "In", "mean": 1.69, "tensor": [[1.33, 0, -0.02], [0, 1.68, 0], [-0.06, 0, 2.06]]}, {"site": "Cr", "mean": 2.18, "tensor": [[2.29, 0, 0.22], [0, 2.5, 0], [0.14, 0, 1.74]]}, {"site": "F1", "mean": -1.21, "tensor": [[-1.05, -0.08, -0.49], [-0.04, -1.48, -0.05], [-0.5, -0.04, -1.09]]}, {"site": "F2", "mean": -1.32, "tensor": [[-1.11, 0.04, 0.14], [0.07, -1.43, 0.75], [0.11, 0.77, -1.42]]}, {"site": "F3", "mean": -1.2, "tensor": [[-1.51, -0.23, 0.24], [-0.16, -1.08, -0.35], [0.26, -0.3, -1.01]]}]}, "structure": {"cell": {"a": 5.813, "b": 9.477, "c": 5.778, "beta": 91.19}, "sites": [["Sc", "2a", 0, 0, 0], ["In", "2b", 0, 0.6815, 0.5], ["Cr", "2a", 0, 0.3354, 0], ["F", "4c", 0.1276, 0.1732, 0.1802], ["F", "4c", 0.1447, 0.8662, 0.2223], ["F", "4c", 0.1945, 0.4795, 0.1631]], "relaxed_in": "r²SCAN+U (U = 1 eV on Cr)", "starting_structure": "a calculated one from the Alexandria database"}, "ground_state": {"method": "r²SCAN+U", "program": "dft", "energy_above_hull_meV_per_atom": 119, "magnetic_order": "ferromagnetic", "kind_of_order_is_decided_in_this_method": false}, "notes_on_the_results": {"notes": ["The remaining notes are on the crystal's structure and ground state.", "The magnetic order is undecided, since the lowest states are too close to rank with confidence."]}, "run_times": {"this_property": ["HSE06 single point (9 atoms, 36 k-points, spin-polarised): 2.1 min on 16 vCPUs (Intel Xeon).", "HSE06 DFPT permittivity and Born charges with their ground state (9 atoms, 36 k-points, further k-points of its own for the field's response, spin-polarised): 4.9 min on 16 vCPUs (Intel Xeon).", "Together these used 1.9 vCPU-hours."]}}